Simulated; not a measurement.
{"formula": "Ag3O", "space_group": "P-31m", "property": "phonon-limited electrical resistivity", "method": {"name": "Harmonic phonons and their coupling to the electrons by linear response in r²SCAN, without spin–orbit coupling, and then the Boltzmann equation, whose result our own script scales to the converged plasma energy", "program": "dft", "known_error": "In our tests it gave 0.35 to 1.6 times the measured resistivities of 37 compounds, and typically 0.85 times."}, "notes": ["The mesh of phonons stands for a supercell 12 Å wide. The electrons' smearing of 0.4 eV, with which the phonons were calculated, can hide a weak charge-density wave. For the sums over the Fermi surface, the phonons and their coupling were interpolated onto a much denser mesh.", "The resistivity that is given without an axis is the inverse of the conductivity's mean over directions, the mean free path is a mean too, and the plasma energy a root mean square.", "In our tests on 20 superconductors, λ in r²SCAN was typically 1.5 times the value inferred from experiment.", "The remaining notes are on the crystal's structure and ground state.", "r²SCAN puts Cu's and Ag's filled d levels too high, so such a compound's gap is typically 0.6 to 1.1 eV too narrow, and can close."], "caution": "Some of these results are doubtful; see the notes after them.", "structure": {"cell": {"a": 5.322, "c": 4.972}, "sites": [["Ag", "6k", 0.3112, 0, 0.2795], ["O", "2c", "1/3", "2/3", 0]], "relaxed_in": "r²SCAN", "starting_structure": "a measured one from the Crystallography Open Database"}, "values": {"resistivity_300K_microohm_cm": 56, "resistivity_by_axis_300K_microohm_cm": {"a": 67, "c": 42}, "resistivity_rise_300K_percent_per_K": 0.38, "resistivity_77K_microohm_cm": 8.4, "resistivity_of_8nm_wire_along_best_of_three_axes_300K_microohm_cm": 110, "current_weighted_mean_free_path_300K_nm": 14, "drude_lifetime_300K_fs": 28, "electronic_thermal_conductivity_by_wiedemann_franz_300K_W_per_m_K": 13, "plasma_energy_eV": 1.8, "plasma_energy_by_axis_eV": {"a": 1.6, "c": 2.0}, "root_mean_square_fermi_speed_1e6_m_per_s": 0.35, "states_of_both_spins_at_fermi_level_per_eV_per_atom": 0.15, "electron_phonon_coupling_lambda": 0.14, "transport_electron_phonon_coupling": 0.17, "phonon_energy_below_which_half_of_the_transport_coupling_lies_meV": 14, "phonon_energy_below_which_half_of_the_resistivity_at_77K_lies_meV": 9.5}, "ground_state": {"method": "r²SCAN", "program": "dft", "energy_above_hull_meV_per_atom": 0, "magnetic_order": "none"}, "notes_on_the_results": {"notes": ["The ground state is a semimetal, whose bands overlap by under 0.5 eV, so the values depend strongly on where the functional puts the bands' edges. Two such crystals that we compared with measurements got only about a third of their measured resistivities.", "In μΩ cm, the resistivity is 1207 times the transport coupling, λ_tr, over the square of the plasma energy in eV, times 0.93 for how fully 300 K excites the phonons, and times 0.91 for the rest: the current favours the states that scatter least, and the bands change within kT of the Fermi level. The rise with temperature and the value at 77 K are by Ziman's formula, which at 77 K lay 10 to 80% above the full Boltzmann equation in our tests.", "The wire is a square one along c, the best of three directions at right angles, whose walls scatter every electron diffusely. Wires in other directions may differ: in our two tests on cubic metals, they gave up to 7% more in NiAl, and about twice as much in ReO₃.", "The mean free path isn't scaled to the converged plasma energy, and its convergence with the mesh for the Fermi surface wasn't checked. With an eighth of the points on the mesh for the Fermi surface, the resistivity comes out 8% lower, and changes by up to 8% along single directions, and the wire's differs by 6%. That is usually mostly the coarser mesh's own error, and no error bar. The full mesh's density of states is within 3% of the converged one. The phonons' own mesh wasn't refined. At q = (0, 0, 0.5) and q = (0.5, 0, 0.5) in the reciprocal axes of the cell that is given, where a distortion would double the primitive cell, the phonons are merely interpolated, so an instability there could be missed."]}, "run_times": {"this_property": ["r²SCAN single point, 2 runs (8 atoms): 8 s (96 k-points) and 20 s (10×10×10 k-mesh) on 4 vCPUs (AMD EPYC).", "r²SCAN relaxation (8 atoms, 392 k-points, 2 steps): 7 s on 16 vCPUs (AMD EPYC).", "r²SCAN DFPT electron–phonon coupling with its ground state, Boltzmann resistivity and Eliashberg equations (8 atoms, 324 k-points, 12-point q-mesh, 6,144-point fine k- and q-mesh): 26 min on 60 vCPUs (AMD EPYC).", "Together these used 26 vCPU-hours."]}}